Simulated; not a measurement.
{"formula": "UAs2", "space_group": "P4/nmm", "property": "relaxed structure and ground state", "method": {"name": "HSEsol", "program": "dft", "in_general": "The crystal is relaxed with density functional theory in a plane-wave PAW code, using HSEsol, a hybrid of PBEsol with a quarter of exact exchange at short range, with spin. DFT starts from a learned potential's guess (PET-MAD or PET-OMat) where that lies near the starting structure, and from the starting structure too where the guess goes far. A few collinear magnetic orders are tried wherever a moment survives, and the relaxation keeps the starting symmetry unless such an order lowers it. All this is at 0 K, for perfectly ordered crystals, without zero-point energy, spin–orbit coupling, a Hubbard U or long-range dispersion forces. Here r²SCAN relaxes each crystal first and searches its magnetic orders. HSEsol then relaxes it again on a coarser k-mesh, and its energy is corrected to the usual mesh by the change that r²SCAN shows between the two. In HSE06, where we tested it, that leaves an error of about 2 meV per atom in an insulator, and up to 20 in a metal. Where both functionals give a crystal no moments and a gap of over 0.15 eV, and r²SCAN shows that the coarser mesh displaces its structure, that is corrected in the same way.", "caveats": ["Elemental U has several states of the f electrons in HSEsol, and we haven't checked that the lowest is found. So a formation energy is less sure than usual.", "The moments on uranium are the spins alone, without the orbital moment, which opposes the spin and is usually as large or larger. The real moments on uranium, and their order, may be quite different, and in many such metals they vanish.", "HSEsol keeps HSE06's screening length, which HSE06's authors chose partly by its agreement with 13 solids' measured band gaps."]}, "notes": ["The moments on uranium are the spins alone, without the orbital moment, which opposes the spin and is usually as large or larger. The real moments on uranium, and their order, may be quite different, and in many such metals they vanish.", "Uranium has no stable isotope, so this crystal is radioactive.", "HSEsol began from r²SCAN's result, and ran on a coarser k-mesh. Its energy is corrected to the usual mesh by the change that r²SCAN shows between the two, which in a metal leaves it uncertain by 5 to 20 meV per atom.", "Elemental U has several states of the f electrons in HSEsol, and we haven't checked that the lowest is found. So a formation energy is less sure than usual."], "caution": "Some of these results are doubtful; see the notes after them.", "values": {"volume_Å3_per_atom": 21.35, "density_g_per_cm3": 10.06, "formation_energy_eV_per_atom": -1.018, "band_gap_eV": 0.0, "magnetic_order": "antiferromagnetic", "net_spin_moment_μB_per_formula_unit": 0.0, "largest_atomic_spin_moment_μB": 1.89}, "structure": {"origin_choice": 2, "cell": {"a": 3.947, "c": 8.222}, "sites": [["U", "2c", 0.25, 0.25, 0.2817], ["As", "2a", 0.75, 0.25, 0], ["As", "2c", 0.25, 0.25, 0.6383]], "relaxed_in": "HSEsol", "starting_structure": "a measured one from the Crystallography Open Database", "before_relaxation": {"space_group": "P4/nmm", "origin_choice": 2, "cell": {"a": 3.954, "c": 8.116}, "sites": [["U", "2c", 0.25, 0.25, 0.2827], ["As", "2a", 0.75, 0.25, 0], ["As", "2c", 0.25, 0.25, 0.641]]}}, "measured": ["Measured at an unlisted temperature: a = 3.954 Å and c = 8.116 Å (Journal de Physique (Paris) 26, 561, 1965; COD 1541347). The relaxed volume is 0.9% larger. In the measured cell, the relaxed fractional coordinates put every atom within 0.03 Å of its measured place."], "notes_on_the_results": {"notes": ["Relaxed UAs₂: space group P4/nmm, 6 atoms in the primitive cell, 21.35 Å³ per atom, 10.06 g/cm³", "Neighbours: U has 9 As (4 at 2.87, 1 at 2.93 and 4 at 3.04 Å). As1 has 4 As at 2.79 Å and 4 U at 3.04 Å. As2 has 5 U (4 at 2.87 and 1 at 2.93 Å). The shortest U–U distance is 3.95 Å.", "Formation energy: −1.018 eV per atom, from α-U (space group Cmcm) and black As (space group Cmce; HSEsol puts this form 19 meV per atom lower than grey As).", "Magnetism: antiferromagnetic, with no net moment. Spins are opposed in half of the U–U pairs at 3.95 Å and in half at 4.55 Å. The spins form (100) layers 2.0 Å apart, two up and two down. The moments within atomic spheres, whose radii are about 0.4 of each atom's shortest bond and so grow with it, are U ±1.89, As2 ±0.03 μB. This order is the lowest that a search in r²SCAN found from seven collinear starts. In r²SCAN itself, the best order with opposed spins lies 52 meV per U below parallel spins.", "A second start, with a U on the open shells, didn't converge in at least one of the states that were compared. So a lower state may have been missed, which can lie 0.2 eV per atom below this one.", "This order strains the crystal by up to 1.4% and shifts atoms by up to 0.09 Å, which is averaged out in the structure above.", "r²SCAN had relaxed the crystal to 21.90 Å³ per atom.", "Band gap (HSEsol): none, so it is a metal. The run keeps the crystal's symmetry, so it would miss a gap that needs orbitals or charges to order."]}, "run_times": {"this_calculation": ["r²SCAN single point, 13 runs: from 16 s (6 atoms, 64 k-points, spin-polarised) to 6.8 min (12 atoms, 64 k-points, spin-polarised) on 4 vCPUs, summing to 17 min.", "r²SCAN single point, 8 runs (12 atoms, spin-polarised): from 26 s (192 k-points, light settings) to 8.2 min (350 k-points) on 16 vCPUs, summing to 19 min.", "r²SCAN relaxation, 4 runs (spin-polarised): from 48 s (6 atoms, 294 k-points, 8 steps) to 26 min (12 atoms, 168 k-points, 12 steps) on 16 vCPUs (AMD EPYC), summing to 35 min.", "r²SCAN relaxation, with its SCF unconverged (12 atoms, 168 k-points, spin-polarised): 2.5 min on 16 vCPUs (AMD EPYC).", "HSEsol single point, 3 runs (12 atoms, 64 k-points, spin-polarised): 15 to 30 min each on 16 vCPUs (Intel Xeon), summing to 71 min.", "PBEsol+U single point, 4 runs (12 atoms, 12 k-points, spin-polarised): 14 to 33 s each on 4 vCPUs (AMD EPYC), summing to 91 s.", "PBEsol+U search for the lowest filling of the orbitals, 2 runs (12 atoms, 12 k-points, spin-polarised, light settings): 66 s to 7.1 min each on 4 vCPUs (AMD EPYC).", "HSEsol single point, with its SCF unconverged, 2 runs (12 atoms, 64 k-points, spin-polarised): 3.4 to 5.9 min each on 16 vCPUs (AMD EPYC).", "HSEsol relaxation, 2 runs (12 atoms, 64 k-points, spin-polarised): 47 min (6 steps) and 98 min (8 steps) on 16 vCPUs.", "Together these used 77 vCPU-hours."]}}